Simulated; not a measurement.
{"formula": "Ba2B6O9(OH)4", "space_group": "P2_1", "property": "relaxed structure and ground state", "method": {"name": "LDA", "program": "dft", "in_general": "The crystal is relaxed with density functional theory in a plane-wave PAW code, using LDA, the local density approximation, with spin. DFT starts from a learned potential's guess (PET-MAD or PET-OMat) where that lies near the starting structure, and from the starting structure too where the guess goes far. A few collinear magnetic orders are tried wherever a moment survives, and the relaxation keeps the starting symmetry unless such an order lowers it. All this is at 0 K, for perfectly ordered crystals, without zero-point energy, spin–orbit coupling, a Hubbard U or long-range dispersion forces.", "caveats": ["Its PAW files were made for PBE, and in tests two programs' LDA formation energies typically differed by 0.01 eV per atom, and by 0.02 in oxides."]}, "structure": {"cell": {"a": 6.663, "b": 8.602, "c": 8.294, "beta": 100.71}, "sites": [["Ba", "2a", 0.191, 0, 0.2857], ["Ba", "2a", 0.2482, 0.1406, 0.7639], ["H", "2a", 0.206, 0.8021, 0.6172], ["H", "2a", 0.3314, 0.5553, 0.7356], ["H", "2a", 0.3694, 0.8334, 0.0096], ["H", "2a", 0.4383, 0.2692, 0.2016], ["B", "2a", 0.0725, 0.3513, 0.0531], ["B", "2a", 0.0875, 0.3613, 0.3638], ["B", "2a", 0.1425, 0.6326, 0.0569], ["B", "2a", 0.3506, 0.5711, 0.4057], ["B", "2a", 0.3746, 0.4634, 0.9619], ["B", "2a", 0.4582, 0.2942, 0.453], ["O", "2a", 0.0082, 0.5133, 0.0316], ["O", "2a", 0.0338, 0.2887, 0.2031], ["O", "2a", 0.0607, 0.7725, 0.0879], ["O", "2a", 0.0952, 0.8712, 0.5632], ["O", "2a", 0.154, 0.5267, 0.3564], ["O", "2a", 0.2473, 0.27, 0.4664], ["O", "2a", 0.271, 0.4686, 0.7898], ["O", "2a", 0.2874, 0.3353, 0.0394], ["O", "2a", 0.3423, 0.6147, 0.0449], ["O", "2a", 0.4052, 0.7257, 0.4047], ["O", "2a", 0.4066, 0.9448, 0.0188], ["O", "2a", 0.4843, 0.7212, 0.6927], ["O", "2a", 0.4978, 0.9635, 0.5493]], "relaxed_in": "LDA", "starting_structure": "a measured one from the Crystallography Open Database", "before_relaxation": {"space_group": "P2_1", "cell": {"a": 6.828, "b": 8.706, "c": 8.441, "beta": 100.61}, "sites": [["Ba", "2a", 0.1963, 0, 0.2814], ["Ba", "2a", 0.2455, 0.1389, 0.7632], ["H", "2a", 0.159, 0.8218, 0.624], ["H", "2a", 0.297, 0.5288, 0.727], ["H", "2a", 0.3889, 0.854, 0.0228], ["H", "2a", 0.462, 0.2608, 0.221], ["B", "2a", 0.0717, 0.3537, 0.0576], ["B", "2a", 0.0959, 0.362, 0.3684], ["B", "2a", 0.1409, 0.6327, 0.0528], ["B", "2a", 0.3545, 0.5709, 0.4089], ["B", "2a", 0.3665, 0.4606, 0.962], ["B", "2a", 0.4591, 0.2935, 0.4518], ["O", "2a", 0.0081, 0.5165, 0.034], ["O", "2a", 0.0356, 0.294, 0.2084], ["O", "2a", 0.0648, 0.7745, 0.0808], ["O", "2a", 0.0788, 0.8725, 0.5539], ["O", "2a", 0.1614, 0.5272, 0.3617], ["O", "2a", 0.2514, 0.2695, 0.4657], ["O", "2a", 0.2666, 0.463, 0.7915], ["O", "2a", 0.2794, 0.3351, 0.0388], ["O", "2a", 0.3353, 0.6125, 0.0419], ["O", "2a", 0.4078, 0.7248, 0.4072], ["O", "2a", 0.4179, 0.9449, 0.0167], ["O", "2a", 0.4869, 0.7213, 0.6898], ["O", "2a", 0.4963, 0.963, 0.5476]]}}, "values": {"volume_Å3_per_atom": 9.34, "density_g_per_cm3": 3.92, "formation_energy_eV_per_atom": -2.594, "band_gap_eV": 5.54, "least_direct_gap_eV": 5.54, "magnetic_order": "none"}, "measured": ["Measured at an unlisted temperature: a = 6.828 Å, b = 8.706 Å, c = 8.441 Å and β = 100.61° (Wang et al., Inorganic Chemistry, 2012; COD 4328246). The relaxed volume is 5.3% smaller. In the measured cell, the relaxed fractional coordinates put every atom but H within 0.13 Å of its measured place, and every H within 0.38 Å. A measured place of H is often rough, above all where it was found with X-rays, which hardly see H and put it too near the atom that it is bonded to."], "notes_on_the_results": {"notes": ["Relaxed Ba₂B₆O₉(OH)₄: space group P2_1, 50 atoms in the primitive cell, 9.34 Å³ per atom, 3.92 g/cm³", "Neighbours: Ba1 has 10 O at 2.60 to 3.04 Å [2 more O at 3.66 to 3.76 Å]. Ba2 has 11 O at 2.71 to 3.06 Å [1 more O at 3.60 Å]. H1, H2 and H3 have 1 O at 0.99 Å, and face 1 O at 1.83 to 1.97 Å (O–H···O 159 to 165°). H4 has 1 O at 1.02 Å, and faces 1 O at 1.63 Å (O–H···O 172°). B1, B2, B5 and B6 have 4 O at 1.42 to 1.51 Å. B3 and B4 have 3 O at 1.35 to 1.38 Å. O1, O3, O6 and O10 have 2 B at 1.35 to 1.49 Å (117 to 122° apart) and 2 Ba at 2.60 to 3.00 Å. O2, O5, O8 and O9 have 2 B at 1.35 to 1.51 Å (111 to 126° apart) and 1 Ba at 2.73 to 2.90 Å. O4, O7 and O11 have 1 H at 0.99 Å, 1 B at 1.45 to 1.47 Å and 2 Ba at 2.73 to 3.04 Å. O12 has 1 H at 1.02 Å, 1 B at 1.47 Å and 1 Ba at 2.86 Å. O13 has 2 B at 1.37 and 1.49 Å (122° apart) and 2 Ba at 2.72 and 3.06 Å. The shortest Ba–B distance is 3.23 Å.", "DFT ends in this structure both from the starting structure and from a learned potential's guess.", "Formation energy: −2.594 eV per atom, from bcc Ba (space group Im-3m), H₂ molecules, α-rhombohedral B (space group R-3m) and O₂ molecules.", "Magnetism: no moments survive from a start with parallel spins.", "Band gap (LDA): 5.54 eV, direct, at Γ."]}, "run_times": {"this_calculation": ["The learned potential PET-MAD, first guess at the structure, which DFT may not use (50 atoms): 26 s on 4 vCPUs (AMD EPYC).", "LDA single point, 3 runs (50 atoms): from 17 s to 38 s (both of those: 24 k-points, spin-polarised) on 16 vCPUs, summing to 78 s.", "LDA relaxation, 2 runs (50 atoms, 8 steps): 10 s (12 k-points) and 28 s (24 k-points) on 16 vCPUs.", "LDA single point with band energies (50 atoms, 24 k-points, bands at 70 k-points): 46 s on 16 vCPUs (Intel Xeon).", "LDA single point with band energies (50 atoms, 24 k-points, bands at 5 k-points): 84 s on 4 vCPUs (Intel Xeon).", "Together these used 51 vCPU-minutes."]}}